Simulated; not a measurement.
{"formula": "BiNiO3", "space_group": "P-1", "property": "magnetic ground state among collinear orders", "method": {"name": "r²SCAN+U (U = 2.4 eV on Ni)", "program": "dft", "known_error": "On oxides and halides with a U in our tests, it told rightly whether a magnet has a net moment or is an antiferromagnet in 158 of 184, missed measured ordered moments by 0.3 μB on average, and gave an order to 10 of 11 that really have none."}, "notes": ["The moments are spins alone, and a site's is that within a sphere whose radius is about 0.4 of its atom's shortest bond.", "A label such as Ni1 counts that element's sites, in the structure's order.", "The values with spin–orbit coupling rest on a further run, with no atom moved and the spins started along c. All the others leave it out.", "The measured crystal that matches it was made under high pressure, and may be only metastable at normal pressure.", "In our tests on oxides of divalent Mn or Ni, the gap in r²SCAN with a U was mostly too narrow, by up to 1.8 eV."], "caution": "Some of these results are doubtful; see the notes after them.", "structure": {"cell": {"a": 5.403, "b": 5.666, "c": 7.735, "alpha": 87.88, "beta": 90.05, "gamma": 88.28}, "sites": [["Bi", "2i", 0.0087, 0.445, 0.2311], ["Bi", "2i", 0.4891, 0.9406, 0.2774], ["Ni", "1a", 0, 0, 0], ["Ni", "1b", 0, 0, 0.5], ["Ni", "1e", 0.5, 0.5, 0], ["Ni", "1h", 0.5, 0.5, 0.5], ["O", "2i", 0.1434, 0.965, 0.7494], ["O", "2i", 0.1658, 0.6719, 0.0306], ["O", "2i", 0.2152, 0.7302, 0.4128], ["O", "2i", 0.3169, 0.1658, 0.086], ["O", "2i", 0.3281, 0.1874, 0.4566], ["O", "2i", 0.3933, 0.422, 0.7589]], "relaxed_in": "r²SCAN+U (U = 2.4 eV on Ni)", "starting_structure": "a measured one from the Crystallography Open Database"}, "values": {"magnetic_order": "ferrimagnetic", "kind_of_order_is_decided_in_this_method": true, "net_moment_μB_per_formula_unit": 0.0, "site_moments_μB": {"Ni1": 1.66, "Ni2": -1.65, "Ni3": -1.66, "Ni4": 1.66}, "with_spin_orbit": {"sizes_of_spin_moments_μB": {"Ni": 1.66}}, "without_it_on_the_same_k_points": {"sizes_of_spin_moments_μB": {"Ni": 1.66}}, "list_of_orders": [{"order": "the ground state's order (spins opposed in all of the Ni1–Ni3 pairs at 3.85 Å, all of the Ni2–Ni4 pairs at 3.85 Å, all of the Ni1–Ni2 pairs at 3.88 Å and none of the Ni1–Ni1 pairs at 5.42 Å)", "energy_meV_per_magnetic_atom": -55}, {"order": "spins opposed in all of the Ni1–Ni3 pairs at 3.85 Å, all of the Ni2–Ni4 pairs at 3.85 Å, half of the Ni1–Ni2 pairs at 3.88 Å and none of the Ni1–Ni1 pairs at 5.42 Å", "energy_meV_per_magnetic_atom": -47}, {"order": "spins opposed in none of the Ni1–Ni3 pairs at 3.85 Å, none of the Ni2–Ni4 pairs at 3.85 Å, all of the Ni1–Ni2 pairs at 3.88 Å and all of the Ni1–Ni1 pairs at 5.42 Å", "energy_meV_per_magnetic_atom": -39}, {"order": "parallel spins", "energy_meV_per_magnetic_atom": 0}]}, "measured": ["The measured magnetic order is antiferromagnetic, on a polycrystal (quoted by Wadati et al., arXiv:cond-mat/0505646, 2005).", "A real order can be non-collinear, or repeat over a longer distance than any of the few arrangements that are calculated."], "ground_state": {"method": "r²SCAN+U", "program": "dft", "energy_above_hull_meV_per_atom": 25}, "notes_on_the_results": {"notes": ["By their coarse meshes of k-points, the list's energies can be several meV off.", "Its opposed Ni moments are equal, as in an antiferromagnet, and it counts as ferrimagnetic only because no symmetry relates their sites. Spins are opposed in all of the Ni1–Ni3 pairs at 3.86 Å and in all of the Ni2–Ni4 pairs at 3.86 Å. The pairs that O bridges at over 140° are Ni–O–Ni at 3.86 Å (141°) and 3.97 Å (144°), all opposed.", "This is the lowest state found from 35 collinear starts. The list's distances and energies, per Ni, are from rougher runs with fewer k-points, on the structure relaxed from parallel spins. With the two compared states relaxed and with the full k-points, this state lies 57 meV per Ni below parallel spins. The list leaves out further states, from −38 up."]}}